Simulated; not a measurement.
{"formula": "Ge2P2S6", "space_group": "Pc", "property": "point defect", "of": {"defect": "O on S's site", "site": ["S", "2a", 0.2018, 0.0715, 0.3388]}, "method": {"name": "HSE06 supercell at one k-point, with the atoms held where r²SCAN+rVV10 left them after a search in PBEsol, and corrected for its size", "program": "VASP 6.6.1, with our DFT code for the band gap and the permittivities, and pydefect 0.10.1 for the correction"}, "notes": ["VASP then ran HSE06 on six of the defect's structures and on the perfect cell, with the atoms held. Those are the states that were stable in r²SCAN or might become so, and the hybrid hasn't tested any other charge. The valence-band top is the perfect cell's highest level, moved by r²SCAN's step from its k-point to the true top, and the gap of 2.9 eV is HSE06's by our DFT code.", "An electron that might trap itself beside it wasn't sought. Only the nearest neighbours are listed, so longer bonds may be left out.", "The remaining notes are on the crystal's structure and ground state.", "The gap in r²SCAN+rVV10 is typically 20 to 30% too narrow, by our tests."], "caution": "Some of these results are doubtful; see the notes after them.", "values": {"host_band_gap_eV": 2.89, "stable_charges": [2, 0, -2], "transition_levels": [{"charges": "+2/0", "above_valence_band_eV": 0.51, "below_conduction_band_eV": 2.38}, {"charges": "0/-2", "above_valence_band_eV": 2.3, "below_conduction_band_eV": 0.59}]}, "structure": {"cell": {"a": 6.398, "b": 7.442, "c": 11.456, "beta": 123.29}, "sites": [["Ge", "2a", 0, 0.0947, 0], ["Ge", "2a", 0.4294, 0.3554, 0.4645], ["P", "2a", 0.8321, 0.1365, 0.2346], ["P", "2a", 0.8292, 0.3556, 0.3659], ["S", "2a", 0.0524, 0.4567, 0.8591], ["S", "2a", 0.2018, 0.0715, 0.3388], ["S", "2a", 0.4757, 0.4519, 0.276], ["S", "2a", 0.649, 0.0689, 0.7574], ["S", "2a", 0.6759, 0.2262, 0.0384], ["S", "2a", 0.9667, 0.2328, 0.5529]], "relaxed_in": "r²SCAN+rVV10", "starting_structure": "a guess, made by putting other elements into another crystal's structure, and relaxing or resizing it with learned potentials"}, "ground_state": {"method": "r²SCAN+rVV10", "program": "our DFT code", "energy_above_hull_meV_per_atom": 19, "magnetic_order": "none"}, "notes_on_the_results": {"notes": ["Charges from +2 to −2 were calculated, in a supercell of 60 atoms whose images lie 9.8 Å apart. There, at one mean-value k-point, away from Γ, VASP relaxed 18 defect structures with PBEsol, and then, with r²SCAN+rVV10, the best at each charge that the defect held. A relaxation stops, often at its first step in the second functional, once it is predicted to gain under 4 meV more in the first or 8 meV in the second, and that gain is counted. One that runs out of steps may have up to 50 meV left. The size correction (after Kumagai and Oba) uses a static permittivity of 9 to 21 by axis. Of three sites it is on the one that is lowest at a charge of 0, by 0.07 and 0.10 eV in PBEsol. Its other charges were started only there, and on another site its levels may differ. Of the six sites that S has, only three were calculated.", "As the Fermi level rises through the gap, the defect's charge goes from +2 to 0, then −2. (+2/0) lies 0.51 eV above the valence-band top and 2.38 eV below the conduction-band bottom. It takes more than one electron at once (negative U), and there the charge +1 lies 0.35 eV higher. (0/−2) lies 2.30 eV above the valence-band top and 0.59 eV below the conduction-band bottom. It takes more than one electron at once (negative U), and there the charge −1 lies 0.80 eV higher.", "Counting from the valence-band top, the study from r²SCAN+rVV10's energies, in the same gap, has (+2/0) at 0.41 eV; (0/−2) at 2.19 eV.", "At a charge of 0, it has 1 P at 1.56 Å, where S had 1 P at 2.04 Å, and lies 0.5 Å off the site. At a charge of −2, it has 1 P at 1.61 Å and 1 Ge at 1.94 Å, where S had 1 P at 2.04 Å, and lies 0.9 Å off the site, and one P atom has moved 0.8 Å towards the defect's site. At a charge of +2, it has 1 P at 1.56 Å, where S had 1 P at 2.04 Å, and lies 0.8 Å off the site, and one S atom has moved 1.0 Å towards the defect's site.", "HSE06 often makes so wide a gap too narrow, by a few tenths of an eV or, in the widest, by over 2 eV, so levels may lie further from one edge or both than is given, and one just inside the true gap may be missed."], "on_the_method": {"known_error": "This sort of defect wasn't checked systematically, but donors' levels deeper than 0.1 eV were 0.3 eV from measured ones on average, and anion vacancies' 0.5 eV."}}, "run_times": {"this_property": ["Our DFT code, r²SCAN single point (20 atoms, 24 k-points): 17 s on 4 vCPUs (AMD EPYC).", "Our DFT code, r²SCAN single point (20 atoms, 90 k-points): 13 s on 16 vCPUs (AMD EPYC).", "Our DFT code, r²SCAN single point with band energies, 2 runs (20 atoms, 24 k-points): 14 s (bands at 33 k-points) and 28 s (bands at 75 k-points) on 16 vCPUs (AMD EPYC).", "Our DFT code, r²SCAN single point with band energies (20 atoms, 24 k-points, bands at 9 k-points): 22 s on 4 vCPUs (AMD EPYC).", "Our DFT code, HSE06 single point with band energies (20 atoms, 24 k-points, bands at 3 k-points): 5.4 min on 16 vCPUs (AMD EPYC).", "Our DFT code, r²SCAN single point with band energies (20 atoms, 54 k-points, bands at 4 k-points): 7 s on 16 vCPUs (AMD EPYC).", "Our DFT code, r²SCAN DFPT Γ-point phonons, permittivity and Born charges with their ground state (20 atoms, 36 k-points, further k-points of its own for the field's response): 91 s on 16 vCPUs (AMD EPYC).", "pydefect, finite-size charge corrections, 47 runs: 2 to 9 s each on 4 vCPUs (AMD EPYC), summing to 3.9 min.", "Its runs, timed or not, include those on the perfect crystal, and the semilocal search for the defect's structures."]}}